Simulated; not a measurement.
{"formula": "PbCrTcO6", "space_group": "P312", "property": "band gap", "method": {"name": "HSE06, without phonons or spin–orbit coupling", "program": "dft", "known_error": "In our tests on 44 magnetic insulators of 3d metals, HSE06 missed the measured gap, mostly an edge of absorption, by 0.7 eV on average, and was usually too wide."}, "notes": ["The least direct gap is taken within one spin.", "Spin–orbit coupling, which is left out, may change this gap.", "The remaining notes are on the crystal's structure and ground state.", "r²SCAN can choose the wrong magnetic order, or give one to a crystal that really has none."], "caution": "Some of these results are doubtful; see the notes after them.", "values": {"band_gap_eV": 0.53, "gap_type": "indirect", "valence_top_at": "A", "conduction_bottom_at": "L", "least_direct_gap_eV": 0.79, "least_direct_gap_at": "A", "band_gap_with_spin_orbit_eV": null}, "structure": {"cell": {"a": 5.123, "c": 5.176}, "sites": [["Pb", "1a", 0, 0, 0], ["Cr", "1d", "1/3", "2/3", 0.5], ["Tc", "1f", "2/3", "1/3", 0.5], ["O", "6l", 0.3876, 0.0053, 0.7034]], "relaxed_in": "r²SCAN", "starting_structure": "a calculated one from the Alexandria database"}, "ground_state": {"method": "r²SCAN", "program": "dft", "energy_above_hull_meV_per_atom": 79, "band_gap_eV": 0.12, "band_gap_with_spin_orbit_eV": 0.09, "magnetic_order": "ferromagnetic"}, "notes_on_the_results": {"notes": ["Both edges belong to the majority spin.", "HSE06 can hold up moments and open a false gap in a compound of a 4d or 5d metal that is really a metal, as many ruthenates and molybdates are.", "HSE06 with spin–orbit coupling isn't set up here for magnets. The change that the coupling makes in r²SCAN would leave a gap of 0.50 eV, but what it does to this partly filled shell there needn't hold in HSE06."]}, "run_times": {"this_property": ["HSE06 single point with band energies, 3 runs (9 atoms, 4×4×4 k-mesh, spin-polarised): from 22 s (bands at 5 k-points) to 60 s (bands at 3 k-points) on 16 vCPUs, summing to 2.2 min.", "PBEsol+U single point, 6 runs (9 atoms, 3×3×3 k-mesh, spin-polarised): 10 to 19 s each on 4 vCPUs (Intel Xeon), summing to 94 s.", "PBEsol+U search for the lowest filling of the orbitals (9 atoms, 3×3×3 k-mesh, spin-polarised, light settings): 70 s on 4 vCPUs (Intel Xeon).", "Together these used 46 vCPU-minutes."]}}